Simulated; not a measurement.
{"formula": "CrVW2O8", "space_group": "Cmmm", "property": "Bader charges", "method": {"name": "r²SCAN+U (U = 1 eV on Cr, 1 eV on V and 3 eV on W), with Bader's analysis of the density", "program": "our DFT code", "known_error": "In our tests on over 100 crystals, our DFT code's and VASP's mean charges of an element differed by 0.01 e in the median, and by about 0.3 e at most, in perchlorates, where our DFT code's match a calculation with all the electrons."}, "notes": ["A Bader charge is not an oxidation state: in a salt it's usually smaller, and in an alloy it also counts how the atoms share the space.", "Our own script averages the atoms' charges, and gives any maximum of the density on a bond between two like atoms of a non-metal or metalloid to those atoms.", "The values leave out spin–orbit coupling.", "The remaining notes are on the crystal's structure and ground state.", "The gap in r²SCAN+U may be too narrow, but a U on Mo or W can also open a gap in a crystal that is really a metal.", "The magnetic orders were compared without spin–orbit coupling, which is strong on W, and can change which is lowest.", "r²SCAN+U can choose the wrong magnetic order, or give one to a crystal that really has none."], "caution": "The crystal's structure or ground state is in some doubt; see the notes after the results.", "values": {"mean_charges_e": {"Cr": 1.94, "V": 2.02, "W": 2.9, "O": -1.22}, "mean_basin_volumes_Å3": {"Cr": 7.8, "V": 8.0, "W": 9.8, "O": 11.8}}, "structure": {"cell": {"a": 6.386, "b": 6.486, "c": 6.259}, "sites": [["Cr", "2a", 0, 0, 0], ["V", "2d", 0, 0, 0.5], ["W", "4l", 0, 0.5, 0.2485], ["O", "4i", 0, 0.3052, 0], ["O", "4j", 0, 0.3051, 0.5], ["O", "8o", 0.2013, 0, 0.2466]], "relaxed_in": "r²SCAN+U (U = 1 eV on Cr, 1 eV on V and 3 eV on W)", "starting_structure": "a calculated one, made by putting other elements into a structure from the Materials Project or the Crystallography Open Database and relaxing it with the learned potential PET-OMat"}, "ground_state": {"method": "r²SCAN+U", "program": "our DFT code", "energy_above_hull_meV_per_atom": 0, "magnetic_order": "ferromagnetic"}, "notes_on_the_results": {"notes": ["The remaining notes are on the crystal's structure and ground state.", "The gap depends on the magnetic order: on the k-points of the final runs in r²SCAN+U, an order with opposed spins at +9.7 meV per Cr or V or W atom has a gap about 0.3 eV wider than the given order's.", "A U works against bonds between atoms of Mo or W, and favours moments in their place: in our tests with r²SCAN, it removed the pairs of MoO₂'s measured structure, and took the real La₂Mo₂O₇ from 9 to 67 meV per atom above the hull. Here such atoms have moments and lie near enough to bond, so those moments, the structure and any gap may be false, and the crystal may seem more stable than it is."]}, "run_times": {"this_property": ["Our DFT code, r²SCAN+U single point with Bader charges (12 atoms, 288 k-points, spin-polarised): 42 s on 4 vCPUs (AMD EPYC)."]}}